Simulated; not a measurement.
{"formula": "La3Ga5O12", "space_group": "Ia-3d", "property": "band gap", "method": {"name": "HSE06, without phonons or spin–orbit coupling, but for the values that name the coupling", "program": "dft"}, "structure": {"cell": {"a": 12.662}, "sites": [["La", "24c", 0.125, 0, 0.25], ["Ga", "16a", 0, 0, 0], ["Ga", "24d", 0.375, 0, 0.25], ["O", "96h", 0.0314, 0.0497, 0.6478]], "relaxed_in": "r²SCAN", "starting_structure": "a calculated one from the Materials Project"}, "values": {"band_gap_eV": 4.77, "gap_type": "direct", "valence_top_at": "Γ", "conduction_bottom_at": "Γ", "least_direct_gap_eV": 4.77, "band_gap_with_spin_orbit_eV": 4.77}, "ground_state": {"method": "r²SCAN", "program": "dft", "energy_above_hull_meV_per_atom": 0, "band_gap_eV": 3.66, "magnetic_order": "none"}, "notes_on_the_results": {"notes": ["Spin–orbit coupling doesn't change the gap in r²SCAN on this structure, and so is taken not to change HSE06's."], "on_the_method": {"known_error": "In our tests on crystals other than halides to which it gave 4 to 6 eV, HSE06 missed 14 measured band gaps by 0.4 eV on average, nearly always too narrow, and 28 edges of absorption by as much, either way."}}, "run_times": {"this_property": ["HSE06 single point (80 atoms, 2×2×2 k-mesh): 7.5 min on 32 vCPUs (AMD EPYC).", "r²SCAN+SOC single point with band energies (80 atoms, 3×3×3 k-mesh, with a search for the band edges): 94 min on 16 vCPUs (AMD EPYC).", "Together these used 29 vCPU-hours.", "Of these, the runs added for a study of the band edges with spin–orbit coupling used 25 vCPU-hours."]}}